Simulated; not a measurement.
{"title": "A matched pair for the selective deposition of Ru: Ru(tmm)(CO)₃, with SiMe₂(NMe₂)₂ as the inhibitor, on Ru(0001) and on Al₂O₃", "precursor": "Ru(tmm)(CO)₃ [tricarbonyl(trimethylenemethane)ruthenium]", "inhibitor": "SiMe₂(NMe₂)₂ [bis(dimethylamino)dimethylsilane]", "co-reactant": "H₂ [hydrogen]", "series": ["Selective deposition: each precursor, after SiMe₂(NMe₂)₂ [bis(dimethylamino)dimethylsilane], on two surfaces. The first is bare Ru(0001), and the second is amorphous Al₂O₃ with 7.2 OH per nm²", "Selective deposition: Ru(tmm)(CO)₃ [tricarbonyl(trimethylenemethane)ruthenium], after each inhibitor, on two surfaces. The first is bare Ru(0001), and the second is amorphous Al₂O₃ with 7.2 OH per nm²", "Selective deposition: Ru(tmm)(CO)₃ [tricarbonyl(trimethylenemethane)ruthenium], after SiMe₂(NMe₂)₂ [bis(dimethylamino)dimethylsilane], on two surfaces. The first is bare Ru(0001), and the second is each member in turn"], "method": "Plane-wave PAW DFT, on periodic slabs. Learned potentials quenched any glass and proposed the poses and paths, and r²SCAN+rVV10 refined the lowest, so it gives the structures, bond lengths and charges. The other functionals' energies are single points on those structures, with hybrids only where the slab has a gap. A lower pose or path may exist, and only a few sorts of first reaction were searched. On a layer those were up to three sorts at what is left of the surface, and one attack on the inhibitor.", "known_errors": "Such calculations failed our test of whether they predict a measured selectivity. A kinetic rule, which we fixed beforehand, turned their energies into a call of growth on one surface, on the other, or with no selectivity. It was right for 22 of 50 published cases (44%), where always saying “no selectivity” is right for 25. Of the 25 selective cases it got 6 and had 3 backwards, and it called 9 of the other 25 selective. Where all the functionals agreed it was right for 19 of 38. On 24 further cases it got 11, as does that same guess. This tests the slabs, the energies and that rule together, and says nothing of any one energy's accuracy. The simpler comparisons of rates that are given here weren't tested themselves, and neither they nor the methods' agreement should be read as a forecast of whether or where a film grows. Each surface is one small, ideal patch, which is taken to stay as it is. A rate is that of the most reactive site that was found, however scarce, so a face with few such sites can seem as reactive as one with many. Steps, grain boundaries, dirt, later reactions, the precursor's decomposition in the gas and the growth of nuclei are left out, so a ratio of first steps' rates isn't a film's selectivity. This method's transition states missed our check against measurements: r²SCAN+rVV10 put 18 of 19, mostly of small molecules on silicon and metals, lower against the gas than experiments do, and was off by 0.38 eV on average (76% of their mean size, or 3.7 decades in a rate at 250 °C), and rev-vdW-DF2 by 0.30 eV (59%). A second check judged r²SCAN+rVV10's mean errors by pass marks that we fixed beforehand. Its measurements are mostly of small molecules, and its desorptions mostly of weakly bound ones, near 200 K. The 55 free-energy barriers to desorption from metals were 22% off, mostly too high, which passes, but is no better than guessing one value for all (rev-vdW-DF2 was 30% off, mostly too low, and misses). Without Au and Ag r²SCAN+rVV10's error is 32%, which would miss. The 31 on bare oxides and graphite were 18% off, which passes (rev-vdW-DF2 was 29% off, and misses). The 20 prefactors of desorption were 1.5 decades off, mostly too high, which only just passes, but is no better than guessing one value for all. The 16 free-energy barriers to a first reaction on metals were 26% off, mostly too low, which misses (rev-vdW-DF2 was 26% off, mostly too low, and misses). The 14 free-energy barriers to a layer's decomposition on metals were 51% off, mostly too high, which misses, and is no better than guessing one value for all (rev-vdW-DF2 was 50% off, and misses). The worst was four times too high, in a perfect layer that left its fragments no free site, and 3 more layers gave no value. The 10 chances that a precursor reacts at a collision were 4.2 decades off, too high in 8, which misses, and is no better than guessing one value for all (rev-vdW-DF2 was 4.0 decades off, too high in 8, and misses). About half of those references are our estimates from the dose that saturates a face, whereas the calculation is for its best site. The 12 chances that H₂ or CH₄ reacts at a collision with a metal were 1.6 decades off, too high in 12, which passes (rev-vdW-DF2 was 1.0 decades off, too high in 10, and passes). The 43 full layers' densities were 27% off, which misses. On metals the outcome was right for 42 of 43 molecules that react on heating, and 18 of 27 that leave whole, which misses. Another 5 of its slowest cases hadn't ended. No rate was checked for a precursor of Mo, Ru or Hf, on a native oxide, or for any precursor on a layer. The Al₂O₃ slab isn't in its lowest form. The values here count from the slab as it was prepared, unless they say otherwise.", "definitions": "Energies are electronic ones, in eV, with no zero-point term. A binding energy, a top and a reaction energy count from the surface and the molecule apart, and are negative where they lie lower. A reaction's top is its highest saddle, or what stands in for one, and its products may lie higher still. Its barrier is that top above the whole molecule's bound state, as it's given. No barrier was searched between that state and the gas or a path's start, so the desorption barrier is taken as the binding's size. A reaction's values are those of the site where its path was followed, and its product may lie lower at another. A table of the fastest reaction's rates takes each method's own fastest at each temperature. But on a layer each reaction's way in from the gas was followed too, and gives the top where it's the harder step. A layer's loss counts from the intact layer, with any co-reactant apart. It's that of one of the better-held molecules, so a weaker one may go sooner, and the last ones later. A method that has no value for it is given r²SCAN+rVV10's in the fates. Those and the uptakes are a freshly dosed layer's, before any co-reactant. A star marks what is bound to the surface, and ·H a molecule or ligand that has taken up a hydrogen.", "rates": {"about": "Rates are by transition-state theory, from each named method's energies on r²SCAN+rVV10's structures, with a value for each temperature. The spread is the range of the methods' logarithms. rev-vdW-DF2 and optB88-vdW are close kin, so their agreement shows little. Gases are ideal, with their translation, rigid rotation, symmetry number and spin. Calculated vibrations are r²SCAN+rVV10's harmonic ones, of the whole molecule and of the surface's light atoms that it engages. A small imaginary one counts as real, and any under 50 cm⁻¹ is raised to that. Estimated vibrations come from a rule of ours, which turns a gas's rigid motions into soft vibrations and is fitted to calculated ones, so their prefactors are only typical ones. On 919 calculated states, most of them outside that fit, it misses the free energy's thermal part by 12% on average (about 13-fold in a rate at 280 °C), and by far more with bulky ligands, so it's shifted to match a like calculated state where there is one. For a bulky precursor that is bonded or reacting on an insulator's layer, that shift instead comes from fits of ours to how tightly its structure is held, made on about 4,000 calculated states. With each face left out in turn, they miss those states' thermal part by 5% on average (about threefold in a rate at 250 °C). They're less sure in the most crowded states, and at a top that is no saddle. On a conductor's layer the same fits are used, and are less sure, since they were made on insulators. They're corrected there by half of their mean miss on the clean face, for that precursor or else for others. Every site is taken to cover 0.2 nm², to match the calculated one, to ignore its neighbours and to trap each molecule that strikes it while it's empty. Desorption follows from that by detailed balance. “At once” marks a constant over kT/h, about 10¹³ s⁻¹, where this theory fails and no spread is given. A reaction's rate is how fast an unreacted site is converted for good, if that were its only reaction. A product can fall back until its by-product leaves, or until a further step uses it up, which is assumed to take a second. Only the time that a site spends unreacted is counted, so a rate can exceed that step's. A layer's group that leaves as a molecule counts as lost only once it's in the gas. An H atom that splits off an arriving molecule on a metal is assumed not to return. The rate includes the wait for a molecule, so it can't exceed the collisions, and methods that all reach that limit may still differ on the barrier. Tunnelling, other conformers and a weakly bound molecule's free gliding are left out, so the spread isn't the whole error. These are single steps on an ideal face, and not rates of growth.", "celsius": [150, 250, 350], "pressures_Pa": {"precursor": 10, "inhibitor": 100, "co-reactant": 100}}, "surfaces": {"Ru(0001)": {"is": "bare Ru(0001)", "work_function_eV": {"r²SCAN+rVV10": 5.15}}, "Al₂O₃": {"is": "amorphous Al₂O₃ with 7.2 OH per nm²", "note": "This is one patch of 1.1 nm² of one glass, whose sites differ from each other and from other patches'.", "slab's_band_edges_from_the_vacuum_eV": {"r²SCAN+rVV10": {"highest_filled": -6.72, "lowest_empty": -2.14}, "HSE06-D3(BJ)": {"lowest_empty": -1.92}}}}, "precursor_on_the_clean_surfaces": {"Ru(0001)": {"doubts": ["Some of these results are doubtful; see the notes after them."], "whole_molecule": {"held_by": "10 bonds between its C and the face's Ru, 3 bonds between its Ru and the face's Ru and 1 bond between its O and the face's Ru", "shortest_distances_Å": {"its C to the face's Ru": 2.0, "its Ru to the face's Ru": 2.66, "its O to the face's Ru": 2.19}, "its_most_stretched_bond": "Ru–C, by 61%", "bader_charge_of_the_bound_molecule_e": -1.39, "binding_energy_eV": {"r²SCAN+rVV10": -4.17, "rev-vdW-DF2": -3.54, "optB88-vdW": -3.2, "spread": "0.97 eV (23%)"}, "vibrations": "calculated", "desorption": {"log10_prefactor_per_second_at_250_C": 18.9, "log10_rate_constant_per_second": {"r²SCAN+rVV10": [-32.3, -22.5, -15.8], "rev-vdW-DF2": [-24.7, -16.3, -10.7], "optB88-vdW": [-20.7, -13.1, -8.0], "spread": [11.6, 9.4, 7.8]}}}, "fastest_reaction_by_r²SCAN+rVV10_at_250_C": {"equation": "Ru(tmm)(CO)₃ → C₇H₅O₃Ru* + H*, by C–H scission", "doubts": ["Its top is the highest structure on the lowest way through all that DFT's search calculated, and may be no true saddle.", "Some of these results are doubtful; see the notes after them."], "sort": "scission of one of its C–H bonds", "lengths_at_its_top_Å": {"C–H, parting": 1.57}, "bader_charge_of_the_gas's_atoms_at_its_end_e": -1.74, "vibrations": "calculated", "log10_prefactor_per_second_at_250_C": 13.1, "notes_on_the_results": {"doubts": ["An approximate top stands in for its transition state, so its rate is rough."]}}, "other_reactions": [{"equation": "Ru(tmm)(CO)₃ → Ru(tmm)(CO)₂* + CO*", "doubts": ["Some of these results are doubtful; see the notes after them."], "notes_on_the_results": {"doubts": ["At 250 °C its product mostly falls back.", "Its top has no imaginary vibration among the atoms that were moved, so it's very flat, or needs more of the face to move.", "Its reaction energy is that of a lower form of the product, to which no way was calculated."]}}], "notes_on_the_results": {"doubts": ["The bound molecule has a bond far longer than in the gas (Ru–C, by 61%), so it's only loosely called whole. Its binding, and the barriers that count from it, are those of a molecule that has already opened or partly come apart."]}}, "Al₂O₃": {"cell": "1.11 nm², 111 atoms before the gas, 1×1 k-points and 540 eV", "whole_molecule": {"held_by": "1 bond between its O and the face's Al", "shortest_distances_Å": {"its O to the face's Al": 2.36}, "bader_charge_of_the_bound_molecule_e": 0.01, "binding_energy_eV": {"r²SCAN+rVV10": -0.78, "rev-vdW-DF2": -0.67, "optB88-vdW": -0.9, "HSE06-D3(BJ)": -0.84, "ωB97M-V": -0.81, "spread": "0.23 eV (29%)"}, "vibrations": "calculated", "desorption": {"log10_prefactor_per_second_at_250_C": 17.4, "log10_rate_constant_per_second": {"r²SCAN+rVV10": [9.4, 11.0, 12.0], "rev-vdW-DF2": [10.7, 12.0, 12.9], "optB88-vdW": [8.0, 9.8, 11.0], "HSE06-D3(BJ)": [8.8, 10.4, 11.5], "ωB97M-V": [9.1, 10.7, 11.8], "spread": [2.7, 2.2, 1.9]}}}, "fastest_reaction_by_r²SCAN+rVV10_at_250_C": {"equation": "O–H* + Ru(tmm)(CO)₃ → O–Ru(CO)₃(tmm·H)* (one of its paths)", "sort": "addition of the face's O–H to its tmm ligand and its Ru", "lengths_at_its_top_Å": {"O–H, parting": 1.19, "H–C, forming": 1.5, "Ru–O, forming": 2.18}, "bader_charge_of_the_gas's_atoms_at_its_end_e": 0.59, "vibrations": "calculated", "log10_prefactor_per_second_at_250_C": 11.8, "notes_on_the_results": {"doubts": ["A neighbouring proton served, and at the path's end its group hasn't got the reacting group's own in return."]}}, "other_reactions": [{"equation": "O–H* + Ru(tmm)(CO)₃ → O–Ru(CO)₃(tmm·H)* (one of its paths)", "doubts": ["Some of these results are doubtful; see the notes after them."], "notes_on_the_results": {"doubts": ["At 250 °C its product mostly falls back.", "A path with a saddle 0.27 eV lower was passed over, for its poorer product or its other stages.", "Its reaction energy is that of a lower form of the product, to which no way was calculated."]}}, {"equation": "Ru(tmm)(CO)₃ → Ru(tmm)(CO)₂* + CO", "r²SCAN+rVV10": {"reaction_energy_with_the_by_product_in_the_gas_eV": 0.58}, "notes_on_the_results": {"doubts": ["A path with a saddle 0.58 eV lower was passed over, for its poorer product or its other stages."]}}]}}, "inhibitor_on_the_clean_surfaces": {"Ru(0001)": {"whole_molecule": {"held_by": "2 bonds between its N and the face's Ru", "shortest_distances_Å": {"its N to the face's Ru": 2.3}, "its_most_stretched_bond": "Si–N, by 4%", "bader_charge_of_the_bound_molecule_e": 0.05, "binding_energy_eV": {"r²SCAN+rVV10": -2.08, "rev-vdW-DF2": -1.63, "optB88-vdW": -1.66, "spread": "0.45 eV (22%)"}, "vibrations": "calculated", "desorption": {"log10_prefactor_per_second_at_250_C": 20.5, "log10_rate_constant_per_second": {"r²SCAN+rVV10": [-3.6, 1.0, 4.1], "rev-vdW-DF2": [1.7, 5.3, 7.8], "optB88-vdW": [1.4, 5.0, 7.5], "spread": [5.3, 4.3, 3.7]}}}, "fastest_reaction_by_r²SCAN+rVV10_at_250_C": {"equation": "SiMe₂(NMe₂)₂ → C₆H₁₇N₂Si* + H*, by C–H scission", "doubts": ["Some of these results are doubtful; see the notes after them."], "sort": "scission of one of its C–H bonds", "lengths_at_its_top_Å": {"C–H, parting": 1.42}, "bader_charge_of_the_gas's_atoms_at_its_end_e": -0.55, "reaction_energy_eV": {"r²SCAN+rVV10": -2.75, "rev-vdW-DF2": -2.23, "optB88-vdW": -2.15, "spread": "0.60 eV (22%)"}, "vibrations": "calculated", "log10_prefactor_per_second_at_250_C": 12.3, "notes_on_the_results": {"doubts": ["Its reaction energy is that of a lower form of the product, to which no way was calculated."]}}, "other_reactions": [{"equation": "SiMe₂(NMe₂)₂ → SiMe₂(NMe₂)* + NMe₂*", "r²SCAN+rVV10": {"reaction_energy_eV": -2.41}, "notes_on_the_results": {"doubts": ["At 250 °C its product mostly falls back."]}}]}, "Al₂O₃": {"cell": "1.11 nm², 111 atoms before the gas, 1×1 k-points and 540 eV", "whole_molecule": {"held_by": "1 bond between its N and the face's Al and 1 hydrogen bond between its N and the face's H", "shortest_distances_Å": {"its N to the face's Al": 2.14, "its N to the face's H": 1.72}, "its_most_stretched_bond": "Si–N, by 6%", "bader_charge_of_the_bound_molecule_e": 0.06, "binding_energy_eV": {"r²SCAN+rVV10": -1.41, "rev-vdW-DF2": -1.26, "optB88-vdW": -1.57, "HSE06-D3(BJ)": -1.4, "ωB97M-V": -1.52, "spread": "0.31 eV (22%)"}, "vibrations": "calculated", "desorption": {"log10_prefactor_per_second_at_250_C": 21.1, "log10_rate_constant_per_second": {"r²SCAN+rVV10": [6.0, 8.9, 10.8], "rev-vdW-DF2": [7.7, 10.3, 12.0], "optB88-vdW": [4.1, 7.4, 9.6], "HSE06-D3(BJ)": [6.1, 9.0, 10.9], "ωB97M-V": [4.6, 7.8, 9.9], "spread": [3.6, 2.9, 2.4]}}}, "fastest_reaction_by_r²SCAN+rVV10_at_250_C": {"equation": "O–H* + SiMe₂(NMe₂)₂ → O–SiMe₂(NMe₂)* + HNMe₂", "sort": "exchange of its NMe₂ with the face's O–H", "lengths_at_its_top_Å": {"O–H, parting": 1.28, "H–N, forming": 1.19, "Si–O, forming": 2.71}, "desorption_barrier_of_the_by_product_eV": {"r²SCAN+rVV10": 0.49, "rev-vdW-DF2": 0.39, "optB88-vdW": 0.53, "HSE06-D3(BJ)": 0.47, "ωB97M-V": 0.49, "spread": "0.14 eV (29%)"}, "vibrations": "calculated", "log10_prefactor_per_second_at_250_C": 11.7}, "other_reactions": [{"equation": "SiMe₂(NMe₂)₂ → SiMe₂(NMe₂)* + NMe₂*, with one of the face's OH pulled off it and onto the Si in the product's settled form, so that the unit has no bond to the face", "doubts": ["Some of these results are doubtful; see the notes after them."], "r²SCAN+rVV10": {"reaction_energy_eV": -1.44}, "notes_on_the_results": {"doubts": ["One of its bonds parts where no saddle was located, so its saddle is that of another stage.", "Its product is a neutral SiC₄H₁₃NO with no bond to the face, which could desorb. That wasn't calculated, so its rate isn't that of anything's staying, and leaves out any escape before that product falls back.", "Its reaction energy is that of a lower form of the product, to which no way was calculated."]}}]}}, "inhibitor_layers": {"Ru(0001)": {"form": "a layer of SiC₆H₁₇N₂ from SiMe₂(NMe₂)₂, held by C–Ru and N–Ru bonds (SiMe₂(NMe₂)₂ → SiC₆H₁₇N₂* + ½ H₂)", "molecules_in_the_cell": 3, "molecules_per_nm2": 1.9, "height_Å": 5.5, "bonds_to_the_face": {"C–Ru": {"for_each_molecule": 1.7, "mean_Å": 2.22}, "N–Ru": {"for_each_molecule": 1.3, "mean_Å": 2.29}}, "share_of_the_face_hidden_from_above": 0.93, "widest_opening_from_above_Å": 1.3, "widest_opening_with_one_missing_Å": 5.4, "energy_of_adding_the_first_eV": {"r²SCAN+rVV10": -2.2, "rev-vdW-DF2": -1.79, "optB88-vdW": -1.77, "spread": "0.43 eV (20%)"}, "loss_by_heat": {"equation": "C₆H₁₇N₂Si* → CH₂* + C₅H₁₅N₂Si*", "doubts": ["Only the scission of one of each molecule's Si–C bonds was searched. Its other bonds may part far sooner.", "Some of these results are doubtful; see the notes after them."], "reaction_energy_eV": {"r²SCAN+rVV10": -0.59, "rev-vdW-DF2": -0.53, "optB88-vdW": -0.32, "spread": "0.27 eV (46%)"}, "vibrations": "calculated and estimated", "log10_rate_of_crossing_its_top_per_molecule_per_second": {"r²SCAN+rVV10": [10.8, 11.1, 11.4], "rev-vdW-DF2": [10.8, 11.2, 11.4], "optB88-vdW": [8.9, 9.6, 10.1], "spread": [1.9, 1.6, 1.3]}, "notes_on_the_results": {"doubts": ["By r²SCAN+rVV10 at 250 °C its product mostly falls back, so its rate of crossing is an upper limit on its decomposing by this path.", "In C₆H₁₇N₂Si* → CH₂* + C₅H₁₅N₂Si* nothing was followed to the gas. Its products were reached by no joined path, and may still lie far above their lowest places. So the molecule may decompose nearly as fast as it crosses that top.", "Its reaction energy is that of a lower form of the product, to which no way was calculated."]}}, "loss_by_H₂": {"equation": "C₆H₁₇N₂Si* + H₂ → SiMe₂(NMe₂)₂ + H*", "doubts": ["Some of these results are doubtful; see the notes after them."], "reaction_energy_with_the_by_product_in_the_gas_eV": {"r²SCAN+rVV10": 0.63, "rev-vdW-DF2": 0.38, "optB88-vdW": 0.56, "spread": "0.25 eV (40%)"}, "vibrations": "calculated", "log10_rate_per_molecule_per_second": {"r²SCAN+rVV10": [0.7, 1.6, 2.1], "rev-vdW-DF2": [0.1, 0.9, 1.4], "optB88-vdW": [-0.5, 0.5, 1.1], "spread": [1.2, 1.1, 1.0]}, "notes_on_the_results": {"doubts": ["The layer is crowded, in that its weakest molecule gains 1.4 eV less than a lone one in r²SCAN+rVV10. Any one molecule's loss can relieve that, so a fast loss may only thin the layer."]}}}, "Al₂O₃": {"form": "a layer of SiC₄H₁₂N from SiMe₂(NMe₂)₂, held by Si–O bonds, in place of some of the face's H (SiMe₂(NMe₂)₂ + H* → SiC₄H₁₂N* + C₂H₇N)", "molecules_in_the_cell": 2, "molecules_per_nm2": 1.8, "height_Å": 3.6, "bonds_to_the_face": {"Si–O": {"for_each_molecule": 1.0, "mean_Å": 1.65}}, "hydrogen_bonds": {"the face's O–H to its N": {"for_each_molecule": 1.0, "mean_Å": 2.12}}, "share_of_the_face_hidden_from_above": 0.73, "widest_opening_from_above_Å": 3.0, "widest_opening_with_one_missing_Å": 7.0, "face's_protons_left_in_the_cell": {"O–H": 6}, "energy_of_adding_the_first_eV": {"r²SCAN+rVV10": -1.49, "rev-vdW-DF2": -1.36, "optB88-vdW": -1.55, "HSE06-D3(BJ)": -1.55, "ωB97M-V": -1.46, "spread": "0.19 eV (13%)"}, "loss_by_heat": {"equation": "C₄H₁₂NOSi* + H* → C₄H₁₃NOSi", "doubts": ["Some of these results are doubtful; see the notes after them."], "note": "In r²SCAN+rVV10 its top is crossed far faster than this, and the rate is set by the escape of what leaves.", "reaction_energy_with_the_by_product_adsorbed_eV": {"r²SCAN+rVV10": 0.38, "rev-vdW-DF2": 0.32, "optB88-vdW": 0.3, "HSE06-D3(BJ)": 0.41, "ωB97M-V": 0.39, "spread": "0.11 eV (29%)"}, "reaction_energy_with_the_by_product_in_the_gas_eV": {"r²SCAN+rVV10": 1.76, "rev-vdW-DF2": 1.56, "optB88-vdW": 1.81, "HSE06-D3(BJ)": 1.86, "ωB97M-V": 1.78, "spread": "0.30 eV (17%)"}, "vibrations": "calculated", "log10_rate_per_molecule_per_second": {"r²SCAN+rVV10": [-0.3, 3.5, 6.0], "rev-vdW-DF2": [2.1, 5.4, 7.7], "optB88-vdW": [-0.9, 3.0, 5.6], "HSE06-D3(BJ)": [-1.5, 2.5, 5.2], "ωB97M-V": [-0.5, 3.3, 5.9], "spread": [3.6, 2.9, 2.5]}, "notes_on_the_results": {"doubts": ["The layer is crowded, in that its weakest molecule gains 0.3 eV less than a lone one in r²SCAN+rVV10. Any one molecule's loss can relieve that, so a fast loss may only thin the layer."]}}, "loss_by_H₂": {"equation": "C₄H₁₂NOSi* + H₂ → C₄H₁₃NOSi + H*", "doubts": ["Where a top has no imaginary vibration, its softest one is taken as the reaction's.", "Some of these results are doubtful; see the notes after them."], "reaction_energy_with_the_by_product_in_the_gas_eV": {"r²SCAN+rVV10": 2.37, "rev-vdW-DF2": 2.23, "optB88-vdW": 2.53, "HSE06-D3(BJ)": 2.31, "ωB97M-V": 2.36, "spread": "0.30 eV (13%)"}, "vibrations": "calculated", "log10_rate_per_molecule_per_second": {"r²SCAN+rVV10": [-19.6, -15.1, -12.2], "rev-vdW-DF2": [-19.4, -15.1, -12.1], "optB88-vdW": [-20.8, -15.6, -12.5], "HSE06-D3(BJ)": [-18.8, -14.5, -11.6], "ωB97M-V": [-19.1, -14.6, -11.7], "spread": [2.0, 1.1, 0.9]}, "notes_on_the_results": {"doubts": ["Its top has no imaginary vibration among the atoms that were moved, so it's very flat, or needs more of the face to move.", "The layer is crowded, in that its weakest molecule gains 0.3 eV less than a lone one in r²SCAN+rVV10. Any one molecule's loss can relieve that, so a fast loss may only thin the layer."]}}}}, "precursor_on_a_full_layer": {"Ru(0001)": {"note": "These take the layer as given, though r²SCAN+rVV10 doesn't show it to stay at 150 or 250 or 350 °C.", "whole_molecule": {"held_by": "no bond or hydrogen bond, going by distances", "shortest_distances_Å": {"its O to an inhibitor's H": 2.48}, "height_of_its_Ru_above_the_undisturbed_layer's_highest_heavy_atom_Å": 1.5, "bader_charge_of_the_bound_molecule_e": -0.04, "binding_energy_eV": {"r²SCAN+rVV10": -0.51, "rev-vdW-DF2": -0.39, "optB88-vdW": -0.63, "spread": "0.24 eV (47%)"}, "vibrations": "estimated", "desorption": {"log10_rate_constant_per_second": {"r²SCAN+rVV10": [12.9, "at once", "at once"], "rev-vdW-DF2": ["at once", "at once", "at once"], "optB88-vdW": [11.4, 12.6, "at once"]}}}, "fastest_reaction_by_r²SCAN+rVV10_at_250_C": {"equation": "Ru(tmm)(CO)₃ → C₇H₅O₃Ru* + H*, by C–H scission", "doubts": ["Some of these results are doubtful; see the notes after them."], "sort": "scission of one of its C–H bonds", "lengths_at_its_top_Å": {"C–H, parting": 1.56}, "reaction_energy_eV": {"r²SCAN+rVV10": -0.39, "rev-vdW-DF2": 0.03, "optB88-vdW": -0.02, "spread": "0.42 eV (108%)"}, "vibrations": "estimated", "log10_prefactor_per_second_at_250_C": 11.5, "notes_on_the_results": {"doubts": ["By r²SCAN+rVV10 at 250 °C its H could return within a second, so its rate holds only if that H is carried off.", "Its saddle wasn't followed down to the reactants and the products.", "The search moved inhibitors by up to 3.2 Å across the face, and the energies include that. No barrier to those moves was calculated, so the layer may block more than this shows."]}}, "other_reactions": [{"equation": "[C₆H₁₇N₂Si]* + Ru(tmm)(CO)₃ → [C₆H₁₇N₂Si]Ru(tmm)(CO)₂* + CO, where the inhibitor's group is in square brackets", "doubts": ["Its by-product was started where a simple model of dispersion holds it well, so it may bind more strongly elsewhere on the surface.", "Some of these results are doubtful; see the notes after them."], "r²SCAN+rVV10": {"reaction_energy_with_the_by_product_in_the_gas_eV": 0.87}, "notes_on_the_results": {"doubts": ["Its saddle wasn't followed down to the reactants and the products."]}}]}, "Al₂O₃": {"note": "These take the layer as given, though r²SCAN+rVV10 doesn't show it to stay at 250 or 350 °C.", "cell": "1.11 nm², with 145 atoms in the slab and its layer, 1×1 k-points and a cutoff of 540 eV", "whole_molecule": {"held_by": "no bond or hydrogen bond, going by distances", "shortest_distances_Å": {"its H to an inhibitor's C": 2.71}, "height_of_its_Ru_above_the_undisturbed_layer's_highest_heavy_atom_Å": 2.3, "bader_charge_of_the_bound_molecule_e": -0.01, "binding_energy_eV": {"r²SCAN+rVV10": -0.55, "rev-vdW-DF2": -0.49, "optB88-vdW": -0.72, "HSE06-D3(BJ)": -0.57, "ωB97M-V": -0.6, "spread": "0.23 eV (42%)"}, "vibrations": "estimated", "desorption": {"log10_rate_constant_per_second": {"r²SCAN+rVV10": [12.3, "at once", "at once"], "rev-vdW-DF2": ["at once", "at once", "at once"], "optB88-vdW": [10.3, 11.7, 12.6], "HSE06-D3(BJ)": [12.1, "at once", "at once"], "ωB97M-V": [11.7, 12.9, "at once"]}}}, "fastest_reaction_by_r²SCAN+rVV10_at_250_C": {"equation": "[C₄H₁₂NSi]* + Ru(tmm)(CO)₃ → [C₄H₁₂NSi]Ru(tmm)(CO)₂* + CO, where the inhibitor's group is in square brackets", "doubts": ["Its by-product was started where a simple model of dispersion holds it well, so it may bind more strongly elsewhere on the surface.", "Some of these results are doubtful; see the notes after them."], "sort": "an attack at a lone pair of the inhibitor's N", "lengths_at_its_top_Å": {"Ru–C, parting": 2.76, "Ru–N, forming": 2.97}, "reaction_energy_with_the_by_product_in_the_gas_eV": {"r²SCAN+rVV10": 0.96, "rev-vdW-DF2": 1.01, "optB88-vdW": 0.8, "HSE06-D3(BJ)": 0.95, "ωB97M-V": 0.61, "spread": "0.40 eV (42%)"}, "desorption_barrier_of_the_by_product_eV": {"r²SCAN+rVV10": 0.22, "rev-vdW-DF2": 0.17, "optB88-vdW": 0.29, "HSE06-D3(BJ)": 0.21, "ωB97M-V": 0.25, "spread": "0.12 eV (55%)"}, "vibrations": "estimated", "log10_prefactor_per_second_at_250_C": 13.1, "notes_on_the_results": {"doubts": ["Its saddle wasn't followed down to the reactants and the products."]}}, "other_reactions": [{"equation": "O–H* + Ru(tmm)(CO)₃ → O–Ru(CO)₃(tmm·H)*", "doubts": ["Some of these results are doubtful; see the notes after them."], "r²SCAN+rVV10": {"reaction_energy_eV": 0.59}, "notes_on_the_results": {"doubts": ["At 250 °C its product mostly falls back.", "Its saddle wasn't followed down to the reactants and the products."]}}]}}, "precursor_on_a_layer_with_one_molecule_missing": {"Ru(0001)": {"note": "These take the layer as given, though r²SCAN+rVV10 doesn't show it to stay at 150 or 250 or 350 °C.", "not_searched": ["No further reaction was searched, since in the learned potential the precursor reacts freely with the face itself."], "whole_molecule": {"held_by": "bonding of its C to the face's Ru, bonding of its O to the face's Ru and bonding of its Ru to the face's Ru", "shortest_distances_Å": {"its C to the face's Ru": 2.04}, "height_of_its_Ru_above_the_undisturbed_layer's_highest_heavy_atom_Å": -2.4, "bader_charge_of_the_bound_molecule_e": -1.74, "binding_energy_eV": {"r²SCAN+rVV10": -3.38, "rev-vdW-DF2": -2.74, "optB88-vdW": -2.5, "spread": "0.88 eV (26%)"}, "vibrations": "estimated", "desorption": {"log10_prefactor_per_second_at_250_C": 19.5, "log10_rate_constant_per_second": {"r²SCAN+rVV10": [-20.5, -12.8, -7.7], "rev-vdW-DF2": [-13.0, -6.7, -2.5], "optB88-vdW": [-10.0, -4.3, -0.5], "spread": [10.5, 8.5, 7.2]}}}}, "Al₂O₃": {"note": "These take the layer as given, though r²SCAN+rVV10 doesn't show it to stay at 250 or 350 °C.", "cell": "1.11 nm², with 128 atoms in the slab and its layer, 1×1 k-points and a cutoff of 540 eV", "whole_molecule": {"held_by": "no bond or hydrogen bond, going by distances", "shortest_distances_Å": {"its O to the face's Al": 2.43}, "height_of_its_Ru_above_the_undisturbed_layer's_highest_heavy_atom_Å": -0.4, "bader_charge_of_the_bound_molecule_e": 0.01, "binding_energy_eV": {"r²SCAN+rVV10": -0.81, "rev-vdW-DF2": -0.68, "optB88-vdW": -0.97, "HSE06-D3(BJ)": -0.84, "ωB97M-V": -0.87, "spread": "0.29 eV (36%)"}, "vibrations": "estimated", "desorption": {"log10_prefactor_per_second_at_250_C": 17.6, "log10_rate_constant_per_second": {"r²SCAN+rVV10": [9.3, 10.9, 11.9], "rev-vdW-DF2": [10.8, 12.1, 13.0], "optB88-vdW": [7.4, 9.3], "HSE06-D3(BJ)": [8.8, 10.5, 11.6], "ωB97M-V": [8.5, 10.2, 11.4]}}}, "fastest_reaction_by_r²SCAN+rVV10_at_250_C": {"equation": "Ru(tmm)(CO)₃ → Ru(tmm)(CO)₂* + CO", "doubts": ["Some of these results are doubtful; see the notes after them."], "sort": "loss of its CO to the gas", "lengths_at_its_top_Å": {"Ru–C, parting": 2.51, "Ru–O, forming": 2.67}, "reaction_energy_with_the_by_product_in_the_gas_eV": {"r²SCAN+rVV10": 0.46, "rev-vdW-DF2": 0.55, "optB88-vdW": 0.3, "HSE06-D3(BJ)": 0.38, "ωB97M-V": 0.22, "spread": "0.33 eV (72%)"}, "desorption_barrier_of_the_by_product_eV": {"r²SCAN+rVV10": 0.35, "rev-vdW-DF2": 0.34, "optB88-vdW": 0.44, "HSE06-D3(BJ)": 0.38, "ωB97M-V": 0.36, "spread": "0.10 eV (29%)"}, "vibrations": "calculated and estimated", "log10_prefactor_per_second_at_250_C": 13.4, "notes_on_the_results": {"doubts": ["Its saddle wasn't followed down to the reactants and the products."]}}, "other_reactions": [{"equation": "O–H* + Ru(tmm)(CO)₃ → O–Ru(CO)₃(tmm·H)*", "doubts": ["Some of these results are doubtful; see the notes after them."], "r²SCAN+rVV10": {"reaction_energy_eV": -0.09}, "notes_on_the_results": {"doubts": ["It rises to its products, with no saddle.", "At 250 °C its product mostly falls back.", "Other bonds changed too, or an inhibitor was pushed up, and the energies include that."]}}, {"equation": "[C₄H₁₂NSi]* + Ru(tmm)(CO)₃ → [C₄H₁₂NSi]Ru(tmm)(CO)₂* + CO, where the inhibitor's group is in square brackets", "doubts": ["Some of these results are doubtful; see the notes after them."], "r²SCAN+rVV10": {"reaction_energy_with_the_by_product_in_the_gas_eV": 0.72}, "notes_on_the_results": {"doubts": ["Its saddle wasn't followed down to the reactants and the products."]}}]}}, "comparison": {"about": "These are calculated steps on ideal slabs, and no forecast of whether or where a film grows, even where the methods agree. A rule that we built on such steps called 22 of 50 published cases of selective deposition rightly (44%), where always saying “no selectivity” gets 25. What follows comes from the same states as the rates above. The precursor's uptake is how often an empty site gains it for at least a second. Where the bound molecule stays that long, every collision is assumed to count, less any that a calculated saddle before that state turns back. Otherwise it's the collisions times the chance of its likeliest reaction that leaves its central atom there. It has a range where a product can fall back or carry that atom off, or where the whole molecule, if it ignored its neighbours, would fill most sites but leaves within a second, as the further step that uses that state up takes a second or no time. Where r²SCAN+rVV10 has a by-product leave within that second, its calculated exit is the further step, and gives no range. By our own criterion the inhibitor stays where a lone molecule takes the layer's form within 100 s at 100 Pa, and then can't return to the gas within a second. A form that loses an H to a metal, or an acidic one to a bare metallic nitride's N or a metal's adsorbed O (whose hop to the metal is assumed), stays instead unless it's over 0.2 eV uphill in free energy, with that H adsorbed or gone as H₂ at 0.1 Pa, and always where we lack the H's energy. The layer is then taken to be complete, unless heat removes one of its molecules, or takes one over the top of a scission on a metal (other than a β hydrogen's), within a second, which may only thin it, and the precursor then has no rate. Nor has it where a form that wouldn't last crosses such a top, or loses one of two fragments other than H, sooner than it returns to the gas. Otherwise, where no form stays the surface is taken to be clean, though a few molecules may still break there, and where only another form does, whose layer wasn't calculated, the precursor has no rate. A layer is full by our own cut-off on what a further molecule gains, and a missing molecule's site is as it was before the inhibitor came. Further bonds, cross-links and reactions of a molecule's leftover ligands are left out, and only a few sorts of loss were searched. A form that has given off a by-product is assumed not to return, though on a hydroxylated oxide it might, by taking a neighbouring OH's proton.", "the_inhibitor's_fate": {"Ru(0001)": {"note": "These leave out a possible way of decomposing, which wasn't searched.", "r²SCAN+rVV10": ["thins or decomposes", "thins or decomposes", "thins or decomposes"], "rev-vdW-DF2": ["thins or decomposes", "thins or decomposes", "thins or decomposes"], "optB88-vdW": ["thins or decomposes", "thins or decomposes", "thins or decomposes"]}, "Al₂O₃": {"r²SCAN+rVV10": ["stays", "thins or decomposes", "thins or decomposes"], "rev-vdW-DF2": ["thins or decomposes", "thins or decomposes", "thins or decomposes"], "optB88-vdW": ["stays", "thins or decomposes", "thins or decomposes"], "HSE06-D3(BJ)": ["stays", "thins or decomposes", "thins or decomposes"], "ωB97M-V": ["stays", "thins or decomposes", "thins or decomposes"]}}, "log10_of_the_precursor's_uptake_on_Ru(0001)_over_that_on_Al₂O₃": {"without the inhibitor": {"r²SCAN+rVV10": ["8.6 to 10.9", "8.0 to 10.0", "7.6 to 10.6"], "rev-vdW-DF2": ["9.8 to 13.6", "9.0 to 12.2", "8.5 to 12.0"], "optB88-vdW": ["6.6 to 9.9", "6.4 to 9.1", "6.3 to 9.5"], "spread": [3.7, 3.1, 2.5]}}, "at_250_C": {"the inhibitor": "By r²SCAN+rVV10, on Ru(0001) the inhibitor thins or decomposes, and on Al₂O₃ it thins or decomposes. On Ru(0001) heat breaks up a better-held molecule of the layer in very roughly 10^-11 s (C₆H₁₇N₂Si* → CH₂* + C₅H₁₅N₂Si*, -0.6 eV), though its fragments may rejoin. What that leaves can differ from the calculated gap. On Ru(0001) H₂ removes a better-held molecule of the layer in about 10^-2 s (C₆H₁₇N₂Si* + H₂ → SiMe₂(NMe₂)₂ + H*, +0.6 eV), which may only thin it, as it's crowded. What that leaves can differ from the calculated gap. On Al₂O₃ heat removes a better-held molecule of the layer in about 10^-3 s (C₄H₁₂NOSi* + H* → C₄H₁₃NOSi, +1.8 eV). What that leaves can differ from the calculated gap.", "without the inhibitor": "By r²SCAN+rVV10, on Ru(0001) the precursor binds by 4.2 eV and stays, and is assumed to be taken up at every collision, which is an upper limit, as any barrier on its way in is left out. On Ru(0001) its bound state already has a bond far longer than in the gas, and so is partly reacted. On Al₂O₃ the precursor is taken up by reacting (O–H* + Ru(tmm)(CO)₃ → O–Ru(CO)₃(tmm·H)* (one of its paths)), at about 10^-6 s⁻¹, or at about 10^-4 s⁻¹ if the product of another path (O–H* + Ru(tmm)(CO)₃ → O–Ru(CO)₃(tmm·H)* (one of its paths)), which can fall back, is used up at once. Its calculated uptake is at least tenfold faster on Ru(0001) by all 3 methods."}}, "run_times": {"about": "Measured hours of all the calculations that this pair draws on, most of which other records share. A card is a GPU.", "programs": ["dft", "dft", "PET-MAD-S 1.6.0", "simple-dftd3 1.7"], "r²SCAN+rVV10": {"core_hours": 1757.23, "card_hours": 0.16}, "rev-vdW-DF2": {"core_hours": 220.3}, "optB88-vdW": {"core_hours": 230.08}, "HSE06-D3(BJ)": {"core_hours": 3.33, "card_hours": 0.27}, "ωB97M-V": {"core_hours": 10.64, "card_hours": 0.5}, "searches, and other runs": {"core_hours": 835.24, "card_hours": 0.34}}}